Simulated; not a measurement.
{"formula": "Na2S·5H2O", "space_group": "Cmcm", "property": "infrared spectrum", "method": {"name": "r²SCAN+rVV10, from the harmonic vibrations at Γ and the Born charges, with the response to a field in r²SCAN", "program": "dft", "known_error": "In our tests of r²SCAN on 200 measured infrared and Raman lines of 41 crystals, half of the frequencies were within 1.6% and nine in ten within 7%, soft ones worst, but no intensity was compared with a measurement."}, "notes": ["By symmetry, the optical modes are 14Ag + 14B1g + 10B2g + 13B3g, seen in Raman spectra alone; 14B1u + 15B2u + 14B3u, seen in infrared spectra alone; and 11Au, seen in neither.", "Only a few kinds of bond are examined in naming a mode's motion, so it may also stretch others.", "The lines are at their harmonic, transverse frequencies. Stability away from Γ wasn't calculated. Intensities are areas, averaged over directions and for a mole of the formula as it's written. A relative one has the largest as 100, and is null where symmetry forbids the line. Brackets give the direction of the field that is absorbed. Only the main shares of the kinetic energy are given.", "Harmonic stretches of bonds to H lie several per cent above the real ones.", "The remaining notes are on the crystal's structure and ground state.", "The gap in r²SCAN+rVV10 is typically 20 to 30% too narrow, by our tests."], "values": {"infrared_active_lines": 43, "strongest_line_cm-1": 3354, "its_intensity_km_per_mol": 6639, "total_intensity_km_per_mol": 19339, "highest_polar_longitudinal_frequency_cm-1": 3582, "lines": [{"frequency_cm-1": 87, "symmetry": "Au", "relative_intensity": null, "raman_active": false, "kinetic_energy": "O 60%, Na 35%", "motion": "shifts H₂O groups"}, {"frequency_cm-1": 97, "symmetry": "B1g", "relative_intensity": null, "raman_active": true, "kinetic_energy": "O 48%, Na 39%"}, {"frequency_cm-1": 99, "symmetry": "B1u (∥ c)", "relative_intensity": 0, "raman_active": false, "kinetic_energy": "O 52%, Na 40%", "motion": "shifts H₂O groups"}, {"frequency_cm-1": 102, "symmetry": "B3u (∥ a)", "relative_intensity": 0, "raman_active": false, "kinetic_energy": "O 50%, S 27%, Na 17%", "motion": "shifts H₂O groups"}, {"frequency_cm-1": 103, "symmetry": "B2u (∥ b)", "relative_intensity": 0, "raman_active": false, "kinetic_energy": "O 59%, Na 32%", "motion": "shifts H₂O groups"}, {"frequency_cm-1": 108, "symmetry": "Ag", "relative_intensity": null, "raman_active": true, "kinetic_energy": "S 34%, Na 32%, O 30%"}, {"frequency_cm-1": 109, "symmetry": "B1g", "relative_intensity": null, "raman_active": true, "kinetic_energy": "O 70%, S 17%", "motion": "shifts H₂O groups"}, {"frequency_cm-1": 111, "symmetry": "B3g", "relative_intensity": null, "raman_active": true, "kinetic_energy": "O 54%, Na 35%", "motion": "shifts H₂O groups"}, {"frequency_cm-1": 121, "symmetry": "B1u (∥ c)", "relative_intensity": 0, "raman_active": false, "kinetic_energy": "Na 42%, O 34%, S 20%"}, {"frequency_cm-1": 122, "symmetry": "B3u (∥ a)", "relative_intensity": 0, "raman_active": false, "kinetic_energy": "Na 36%, O 34%, S 27%"}, {"frequency_cm-1": 130, "symmetry": "B2g", "relative_intensity": null, "raman_active": true, "kinetic_energy": "O 88%", "motion": "shifts H₂O groups"}, {"frequency_cm-1": 132, "symmetry": "B3u (∥ a)", "relative_intensity": 0, "raman_active": false, "kinetic_energy": "O 75%, H 16%", "motion": "shifts H₂O groups"}, {"frequency_cm-1": 146, "symmetry": "Au", "relative_intensity": null, "raman_active": false, "kinetic_energy": "O 85%", "motion": "shifts H₂O groups"}, {"frequency_cm-1": 149, "symmetry": "Ag", "relative_intensity": null, "raman_active": true, "kinetic_energy": "O 79%", "motion": "shifts H₂O groups"}, {"frequency_cm-1": 150, "symmetry": "B1u (∥ c)", "relative_intensity": 0, "raman_active": false, "kinetic_energy": "Na 56%, O 24%, S 18%"}, {"frequency_cm-1": 152, "symmetry": "B1g", "relative_intensity": null, "raman_active": true, "kinetic_energy": "S 59%, O 29%"}, {"frequency_cm-1": 152, "symmetry": "B2u (∥ b)", "relative_intensity": 0, "raman_active": false, "kinetic_energy": "Na 69%, O 26%"}, {"frequency_cm-1": 175, "symmetry": "B3g", "relative_intensity": null, "raman_active": true, "kinetic_energy": "S 69%"}, {"frequency_cm-1": 176, "symmetry": "Ag", "relative_intensity": null, "raman_active": true, "kinetic_energy": "Na 42%, S 34%, O 22%"}, {"frequency_cm-1": 185, "symmetry": "Au", "relative_intensity": null, "raman_active": false, "kinetic_energy": "O 90%", "motion": "shifts H₂O groups"}, {"frequency_cm-1": 186, "symmetry": "B3g", "relative_intensity": null, "raman_active": true, "kinetic_energy": "O 76%", "motion": "shifts H₂O groups"}, {"frequency_cm-1": 188, "symmetry": "B1g", "relative_intensity": null, "raman_active": true, "kinetic_energy": "O 70%, Na 18%", "motion": "shifts H₂O groups"}, {"frequency_cm-1": 192, "symmetry": "B2g", "relative_intensity": null, "raman_active": true, "kinetic_energy": "O 95%", "motion": "shifts H₂O groups"}, {"frequency_cm-1": 197, "symmetry": "B2u (∥ b)", "relative_intensity": 2, "raman_active": false, "kinetic_energy": "S 55%, Na 36%"}, {"frequency_cm-1": 211, "symmetry": "B3g", "relative_intensity": null, "raman_active": true, "kinetic_energy": "O 87%", "motion": "shifts H₂O groups"}, {"frequency_cm-1": 212, "symmetry": "B2g", "relative_intensity": null, "raman_active": true, "kinetic_energy": "O 90%", "motion": "shifts H₂O groups"}, {"frequency_cm-1": 214, "symmetry": "B1g", "relative_intensity": null, "raman_active": true, "kinetic_energy": "O 80%", "motion": "shifts H₂O groups"}, {"frequency_cm-1": 215, "symmetry": "B3u (∥ a)", "relative_intensity": 0, "raman_active": false, "kinetic_energy": "O 60%, S 24%", "motion": "shifts H₂O groups"}, {"frequency_cm-1": 215, "symmetry": "B2u (∥ b)", "relative_intensity": 0, "raman_active": false, "kinetic_energy": "Na 61%, O 35%"}, {"frequency_cm-1": 224, "symmetry": "B1u (∥ c)", "relative_intensity": 0, "raman_active": false, "kinetic_energy": "O 46%, S 34%"}, {"frequency_cm-1": 236, "symmetry": "Ag", "relative_intensity": null, "raman_active": true, "kinetic_energy": "O 64%, S 25%", "motion": "shifts H₂O groups"}, {"frequency_cm-1": 237, "symmetry": "B2u (∥ b)", "relative_intensity": 0, "raman_active": false, "kinetic_energy": "O 76%", "motion": "shifts H₂O groups"}, {"frequency_cm-1": 238, "symmetry": "B1u (∥ c)", "relative_intensity": 2, "raman_active": false, "kinetic_energy": "O 61%, Na 33%", "motion": "shifts H₂O groups"}, {"frequency_cm-1": 251, "symmetry": "Ag", "relative_intensity": null, "raman_active": true, "kinetic_energy": "O 83%", "motion": "shifts H₂O groups"}, {"frequency_cm-1": 256, "symmetry": "B3g", "relative_intensity": null, "raman_active": true, "kinetic_energy": "O 75%", "motion": "shifts H₂O groups"}, {"frequency_cm-1": 264, "symmetry": "B3u (∥ a)", "relative_intensity": 1, "raman_active": false, "kinetic_energy": "O 49%, Na 46%"}, {"frequency_cm-1": 268, "symmetry": "B1u (∥ c)", "relative_intensity": 0, "raman_active": false, "kinetic_energy": "O 50%, Na 43%", "motion": "shifts H₂O groups"}, {"frequency_cm-1": 273, "symmetry": "B1g", "relative_intensity": null, "raman_active": true, "kinetic_energy": "O 59%, Na 32%", "motion": "shifts H₂O groups"}, {"frequency_cm-1": 276, "symmetry": "Ag", "relative_intensity": null, "raman_active": true, "kinetic_energy": "O 85%", "motion": "shifts H₂O groups"}, {"frequency_cm-1": 284, "symmetry": "Au", "relative_intensity": null, "raman_active": false, "kinetic_energy": "Na 61%, O 37%"}, {"frequency_cm-1": 284, "symmetry": "B2u (∥ b)", "relative_intensity": 0, "raman_active": false, "kinetic_energy": "O 68%, Na 17%", "motion": "shifts H₂O groups"}, {"frequency_cm-1": 287, "symmetry": "B3u (∥ a)", "relative_intensity": 1, "raman_active": false, "kinetic_energy": "Na 56%, O 42%"}, {"frequency_cm-1": 288, "symmetry": "B3g", "relative_intensity": null, "raman_active": true, "kinetic_energy": "O 62%, Na 29%", "motion": "shifts H₂O groups"}, {"frequency_cm-1": 305, "symmetry": "B1u (∥ c)", "relative_intensity": 0, "raman_active": false, "kinetic_energy": "O 56%, Na 42%"}, {"frequency_cm-1": 316, "symmetry": "B2u (∥ b)", "relative_intensity": 0, "raman_active": false, "kinetic_energy": "Na 48%, O 45%"}, {"frequency_cm-1": 456, "symmetry": "B1g", "relative_intensity": null, "raman_active": true, "kinetic_energy": "H 89%", "motion": "turns H₂O groups"}, {"frequency_cm-1": 469, "symmetry": "B3u (∥ a)", "relative_intensity": 4, "raman_active": false, "kinetic_energy": "H 88%", "motion": "turns H₂O groups"}, {"frequency_cm-1": 501, "symmetry": "B2g", "relative_intensity": null, "raman_active": true, "kinetic_energy": "H 96%", "motion": "turns H₂O groups"}, {"frequency_cm-1": 520, "symmetry": "Au", "relative_intensity": null, "raman_active": false, "kinetic_energy": "H 98%", "motion": "turns H₂O groups"}, {"frequency_cm-1": 525, "symmetry": "B2g", "relative_intensity": null, "raman_active": true, "kinetic_energy": "H 96%", "motion": "turns H₂O groups"}, {"frequency_cm-1": 531, "symmetry": "B1u (∥ c)", "relative_intensity": 8, "raman_active": false, "kinetic_energy": "H 95%", "motion": "turns H₂O groups"}, {"frequency_cm-1": 540, "symmetry": "B3g", "relative_intensity": null, "raman_active": true, "kinetic_energy": "H 96%", "motion": "turns H₂O groups"}, {"frequency_cm-1": 555, "symmetry": "B1g", "relative_intensity": null, "raman_active": true, "kinetic_energy": "H 96%", "motion": "turns H₂O groups"}, {"frequency_cm-1": 571, "symmetry": "B2g", "relative_intensity": null, "raman_active": true, "kinetic_energy": "H 99%", "motion": "turns H₂O groups"}, {"frequency_cm-1": 579, "symmetry": "Au", "relative_intensity": null, "raman_active": false, "kinetic_energy": "H 99%", "motion": "turns H₂O groups"}, {"frequency_cm-1": 611, "symmetry": "B3u (∥ a)", "relative_intensity": 8, "raman_active": false, "kinetic_energy": "H 95%", "motion": "turns H₂O groups"}, {"frequency_cm-1": 618, "symmetry": "B1g", "relative_intensity": null, "raman_active": true, "kinetic_energy": "H 96%", "motion": "turns H₂O groups"}, {"frequency_cm-1": 620, "symmetry": "Au", "relative_intensity": null, "raman_active": false, "kinetic_energy": "H 95%", "motion": "turns H₂O groups"}, {"frequency_cm-1": 622, "symmetry": "B3g", "relative_intensity": null, "raman_active": true, "kinetic_energy": "H 92%", "motion": "turns H₂O groups"}, {"frequency_cm-1": 647, "symmetry": "B1u (∥ c)", "relative_intensity": 4, "raman_active": false, "kinetic_energy": "H 96%", "motion": "turns H₂O groups"}, {"frequency_cm-1": 657, "symmetry": "B3u (∥ a)", "relative_intensity": 2, "raman_active": false, "kinetic_energy": "H 96%", "motion": "turns H₂O groups"}, {"frequency_cm-1": 658, "symmetry": "Ag", "relative_intensity": null, "raman_active": true, "kinetic_energy": "H 94%", "motion": "turns H₂O groups"}, {"frequency_cm-1": 694, "symmetry": "B3g", "relative_intensity": null, "raman_active": true, "kinetic_energy": "H 96%", "motion": "turns H₂O groups"}, {"frequency_cm-1": 709, "symmetry": "B1g", "relative_intensity": null, "raman_active": true, "kinetic_energy": "H 98%", "motion": "turns H₂O groups"}, {"frequency_cm-1": 719, "symmetry": "B3u (∥ a)", "relative_intensity": 0, "raman_active": false, "kinetic_energy": "H 98%", "motion": "turns H₂O groups"}, {"frequency_cm-1": 721, "symmetry": "Ag", "relative_intensity": null, "raman_active": true, "kinetic_energy": "H 95%", "motion": "turns H₂O groups"}, {"frequency_cm-1": 724, "symmetry": "B1u (∥ c)", "relative_intensity": 0, "raman_active": false, "kinetic_energy": "H 98%", "motion": "turns H₂O groups"}, {"frequency_cm-1": 727, "symmetry": "B2u (∥ b)", "relative_intensity": 0, "raman_active": false, "kinetic_energy": "H 97%", "motion": "turns H₂O groups"}, {"frequency_cm-1": 755, "symmetry": "B2g", "relative_intensity": null, "raman_active": true, "kinetic_energy": "H 100%", "motion": "turns H₂O groups"}, {"frequency_cm-1": 759, "symmetry": "Au", "relative_intensity": null, "raman_active": false, "kinetic_energy": "H 99%", "motion": "turns H₂O groups"}, {"frequency_cm-1": 791, "symmetry": "B3g", "relative_intensity": null, "raman_active": true, "kinetic_energy": "H 99%", "motion": "turns H₂O groups"}, {"frequency_cm-1": 797, "symmetry": "B2u (∥ b)", "relative_intensity": 0, "raman_active": false, "kinetic_energy": "H 99%", "motion": "turns H₂O groups"}, {"frequency_cm-1": 817, "symmetry": "B1u (∥ c)", "relative_intensity": 0, "raman_active": false, "kinetic_energy": "H 97%", "motion": "turns H₂O groups"}, {"frequency_cm-1": 847, "symmetry": "B2u (∥ b)", "relative_intensity": 0, "raman_active": false, "kinetic_energy": "H 96%", "motion": "turns H₂O groups"}, {"frequency_cm-1": 853, "symmetry": "Ag", "relative_intensity": null, "raman_active": true, "kinetic_energy": "H 100%", "motion": "turns H₂O groups"}, {"frequency_cm-1": 1557, "symmetry": "Au", "relative_intensity": null, "raman_active": false, "kinetic_energy": "H 94%", "motion": "bends H₂O groups"}, {"frequency_cm-1": 1578, "symmetry": "Ag", "relative_intensity": null, "raman_active": true, "kinetic_energy": "H 94%", "motion": "bends H₂O groups"}, {"frequency_cm-1": 1581, "symmetry": "B2u (∥ b)", "relative_intensity": 0, "raman_active": false, "kinetic_energy": "H 93%", "motion": "bends H₂O groups"}, {"frequency_cm-1": 1583, "symmetry": "B1u (∥ c)", "relative_intensity": 0, "raman_active": false, "kinetic_energy": "H 94%", "motion": "bends H₂O groups"}, {"frequency_cm-1": 1586, "symmetry": "B3u (∥ a)", "relative_intensity": 0, "raman_active": false, "kinetic_energy": "H 94%", "motion": "bends H₂O groups"}, {"frequency_cm-1": 1606, "symmetry": "B2u (∥ b)", "relative_intensity": 0, "raman_active": false, "kinetic_energy": "H 94%", "motion": "bends H₂O groups"}, {"frequency_cm-1": 1640, "symmetry": "B2g", "relative_intensity": null, "raman_active": true, "kinetic_energy": "H 94%", "motion": "bends H₂O groups"}, {"frequency_cm-1": 1655, "symmetry": "B1g", "relative_intensity": null, "raman_active": true, "kinetic_energy": "H 94%", "motion": "bends H₂O groups"}, {"frequency_cm-1": 1660, "symmetry": "B3g", "relative_intensity": null, "raman_active": true, "kinetic_energy": "H 94%", "motion": "bends H₂O groups"}, {"frequency_cm-1": 1684, "symmetry": "Ag", "relative_intensity": null, "raman_active": true, "kinetic_energy": "H 94%", "motion": "bends H₂O groups"}, {"frequency_cm-1": 3294, "symmetry": "Au", "relative_intensity": null, "raman_active": false, "kinetic_energy": "H 95%", "motion": "stretches O–H symmetrically"}, {"frequency_cm-1": 3304, "symmetry": "B2g", "relative_intensity": null, "raman_active": true, "kinetic_energy": "H 94%", "motion": "stretches O–H"}, {"frequency_cm-1": 3313, "symmetry": "B3u (∥ a)", "relative_intensity": 14, "raman_active": false, "kinetic_energy": "H 95%", "motion": "stretches O–H"}, {"frequency_cm-1": 3314, "symmetry": "B1u (∥ c)", "relative_intensity": 15, "raman_active": false, "kinetic_energy": "H 95%", "motion": "stretches O–H"}, {"frequency_cm-1": 3319, "symmetry": "B1g", "relative_intensity": null, "raman_active": true, "kinetic_energy": "H 96%", "motion": "stretches O–H"}, {"frequency_cm-1": 3337, "symmetry": "B3g", "relative_intensity": null, "raman_active": true, "kinetic_energy": "H 94%", "motion": "stretches O–H"}, {"frequency_cm-1": 3340, "symmetry": "B2u (∥ b)", "relative_intensity": 34, "raman_active": false, "kinetic_energy": "H 96%", "motion": "stretches O–H symmetrically"}, {"frequency_cm-1": 3345, "symmetry": "Ag", "relative_intensity": null, "raman_active": true, "kinetic_energy": "H 92%", "motion": "stretches O–H antisymmetrically"}, {"frequency_cm-1": 3349, "symmetry": "B3u (∥ a)", "relative_intensity": 49, "raman_active": false, "kinetic_energy": "H 93%", "motion": "stretches O–H antisymmetrically"}, {"frequency_cm-1": 3354, "symmetry": "B1u (∥ c)", "relative_intensity": 100, "raman_active": false, "kinetic_energy": "H 93%", "motion": "stretches O–H"}, {"frequency_cm-1": 3356, "symmetry": "B1g", "relative_intensity": null, "raman_active": true, "kinetic_energy": "H 93%", "motion": "stretches O–H antisymmetrically"}, {"frequency_cm-1": 3358, "symmetry": "B2g", "relative_intensity": null, "raman_active": true, "kinetic_energy": "H 94%", "motion": "stretches O–H"}, {"frequency_cm-1": 3373, "symmetry": "B3g", "relative_intensity": null, "raman_active": true, "kinetic_energy": "H 94%", "motion": "stretches O–H"}, {"frequency_cm-1": 3379, "symmetry": "Au", "relative_intensity": null, "raman_active": false, "kinetic_energy": "H 93%", "motion": "stretches O–H antisymmetrically"}, {"frequency_cm-1": 3410, "symmetry": "Ag", "relative_intensity": null, "raman_active": true, "kinetic_energy": "H 96%", "motion": "stretches O–H symmetrically"}, {"frequency_cm-1": 3459, "symmetry": "B2u (∥ b)", "relative_intensity": 7, "raman_active": false, "kinetic_energy": "H 95%", "motion": "stretches O–H"}, {"frequency_cm-1": 3501, "symmetry": "Ag", "relative_intensity": null, "raman_active": true, "kinetic_energy": "H 96%", "motion": "stretches O–H symmetrically"}, {"frequency_cm-1": 3535, "symmetry": "B1g", "relative_intensity": null, "raman_active": true, "kinetic_energy": "H 92%", "motion": "stretches O–H antisymmetrically"}, {"frequency_cm-1": 3535, "symmetry": "B3u (∥ a)", "relative_intensity": 32, "raman_active": false, "kinetic_energy": "H 92%", "motion": "stretches O–H antisymmetrically"}, {"frequency_cm-1": 3541, "symmetry": "B2u (∥ b)", "relative_intensity": 1, "raman_active": false, "kinetic_energy": "H 94%", "motion": "stretches O–H"}]}, "structure": {"cell": {"a": 6.375, "b": 12.357, "c": 8.562}, "sites": [["Na", "4a", 0, 0, 0], ["Na", "4c", 0, 0.4546, 0.25], ["O", "4c", 0, 0.0919, 0.25], ["O", "16h", 0.2404, 0.3774, 0.074], ["H", "8g", 0.1237, 0.1386, 0.25], ["H", "16h", 0.1725, 0.3512, 0.5218], ["H", "16h", 0.1863, 0.1848, 0.6206], ["S", "4c", 0, 0.6867, 0.25]], "relaxed_in": "r²SCAN+rVV10", "starting_structure": "a measured one from the Crystallography Open Database"}, "ground_state": {"method": "r²SCAN+rVV10", "program": "dft", "energy_above_hull_meV_per_atom": 0, "magnetic_order": "none"}, "notes_on_the_results": {"notes": ["The Born charges, as means over directions and each element's atoms, are 1.08 for Na, −1.17 for O, 0.56 for H and −1.97 for S. A line's dipole needn't follow from the mean Born charges, since their principal values run from −1.92 to −0.62 for O, from 0.11 to 1.35 for H and from −2.26 to −1.50 for S."]}, "run_times": {"this_property": ["r²SCAN+rVV10 finite-difference Γ-point phonons with their ground state (36 atoms, 36 k-points): 2.1 min on 16 vCPUs (AMD EPYC).", "r²SCAN DFPT permittivity and Born charges with their ground state (36 atoms, 36 k-points, further k-points of its own for the field's response): 20 s on 16 vCPUs (AMD EPYC).", "Together these used 40 vCPU-minutes."]}}